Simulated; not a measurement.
{"formula": "BaSrZnIn", "space_group": "F-43m", "property": "orbital make-up of the electronic states", "method": {"name": "r²SCAN, with Löwdin's projections of the states", "program": "our DFT code", "known_error": "In our tests on 61 crystals, our DFT code and VASP agreed within 0.05 eV on a centre and 1 point on a share nine times in ten, but another choice of orbitals often changes a share by 10 to 60% of itself, and typically moves a centre by 0.1 eV, or by 0.3 for an early metal's d and 0.7 for a metal's p."}, "notes": ["Our DFT code projects the states on free atoms' orbitals, made orthogonal by Löwdin's method, and our own script averages over energy, so counts and shares are approximate.", "A shell's centre is the mean energy of the middle 80% of its filled states, over all its element's atoms, and its marks are the means around their 10% and 90% points. Its count includes its share of the bonds, so a formally empty shell has one too.", "In our tests against measurement (in arXiv:1505.05245 and arXiv:2007.11150), r²SCAN put the d states of Zn and Cd 1.6 to 3.2 eV too high.", "Energies are from the Fermi level, and states are counted down to −17 eV. A shell may have gaps between its marks, so its centre is a mean and needn't be a level. Weight in a distant band can pull a mark far out, and the centre too.", "Densities of states are of both spins, and are converged to about 5%, except beside narrow peaks and in dips. Those at the Fermi level are averaged over about 0.1 eV, so beside a steep edge they take in its tail.", "The rest of the states lies in shells that aren't named, such as most elements' outer s, or in no orbital, as between the atoms. Most metals' empty p shells aren't projected on, so their neighbours' counts and shares take in part of that weight.", "The empty d shells of Ba and Sr are projected on for the shares, and not for the counts.", "The d shells of Ba and Sr are wide enough to take in part of the neighbours' states, so their weight at the Fermi level can be too high.", "These states are calculated without spin–orbit coupling, which would split Ba 5p and In 5p."], "structure": {"cell": {"a": 8.187}, "sites": [["Ba", "4a", 0, 0, 0], ["Sr", "4b", 0.5, 0.5, 0.5], ["Zn", "4c", 0.25, 0.25, 0.25], ["In", "4d", 0.75, 0.75, 0.75]], "relaxed_in": "r²SCAN", "starting_structure": "a calculated one from the Alexandria database"}, "values": {"filled_shells": {"Ba 5p": {"electrons_per_atom": 6.0, "centre_eV": -13.76, "lower_mark_eV": -13.9, "upper_mark_eV": -13.7}, "Zn 3d": {"electrons_per_atom": 10.0, "centre_eV": -7.15, "lower_mark_eV": -7.2, "upper_mark_eV": -7.1}, "In 5s": {"electrons_per_atom": 1.7, "centre_eV": -4.98, "lower_mark_eV": -5.6, "upper_mark_eV": -3.6}, "In 5p": {"electrons_per_atom": 3.3, "centre_eV": -0.81, "lower_mark_eV": -3.0, "upper_mark_eV": -0.1}}, "states_at_the_fermi_level_per_eV_per_atom": 0.9, "mean_states_per_eV_per_atom_in_ranges_from_the_fermi_level": {"−1.5 to 0 eV": 0.75, "−0.3 to 0 eV": 0.82, "0 to 0.3 eV": 0.66, "0 to 1.5 eV": 0.56}, "shares_at_the_fermi_level_percent": {"In 5p": 50, "Ba 5d": 21, "Sr 4d": 15, "In 5s": 1, "the rest": 13}, "states_at_the_fermi_level_per_eV_per_atom_of_its_element": {"Ba 5d": 0.74, "Sr 4d": 0.55, "Zn 3d": 0.007, "In 5s": 0.03, "In 5p": 1.79}}, "ground_state": {"method": "r²SCAN", "program": "our DFT code", "energy_above_hull_meV_per_atom": 58, "magnetic_order": "none"}, "notes_on_the_results": {"notes": ["Within 1.5 eV of the Fermi level the density of states, per eV and atom and averaged over about 0.1 eV, is highest (1.04) at −0.85 eV. It stays above half of that from −1.18 to +0.23 eV. Within 1.5 eV of the Fermi level it is lowest (0.18) at +0.50 eV."]}, "run_times": {"this_property": ["Our DFT code, r²SCAN single point with density of states, 2 runs (4 atoms, 8×8×8 k-mesh, 14×14×14 k-mesh for the density of states): 21 to 23 s each on 4 vCPUs (AMD EPYC).", "Of these, the runs added for the analysis of the shells (methods run: r²SCAN) used 84 vCPU-seconds.", "Of these, the runs added for the analysis of the Fermi level (methods run: r²SCAN) used 92 vCPU-seconds.", "A calculation may also rest on runs that weren't added for it."]}}